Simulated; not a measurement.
{"formula": "YMgAlSe4", "space_group": "Imma", "property": "point defect", "of": {"defect": "Y on Mg's site"}, "method": {"name": "r²SCAN+rVV10 supercell at one k-point, searched from several starting structures in PBEsol, corrected for its size, and set against HSE06's band edges", "program": "VASP 6.6.1, with our DFT code for the band edges and the permittivity, and pydefect 0.10.1 for the correction"}, "notes": ["Charges from +1 to −1 were calculated, in a supercell of 56 atoms whose images lie 11.1 Å apart. There, at one mean-value k-point, away from Γ, VASP relaxed ten defect structures with PBEsol, and then, with r²SCAN+rVV10, the best at each charge that the defect held. A relaxation stops, often at its first step in the second functional, once it is predicted to gain under 4 meV more in the first or 8 meV in the second, and that gain is counted. One that runs out of steps may have up to 50 meV left. The size correction (after Kumagai and Oba) uses a static permittivity of 11.8 to 13.5 by axis.", "Only the nearest neighbours are listed, so longer bonds may be left out."], "caution": "Some of these results are doubtful; see the notes after them.", "structure": {"cell": {"a": 7.867, "b": 7.874, "c": 11.121}, "sites": [["Y", "4c", 0.25, 0.25, 0.25], ["Mg", "4a", 0, 0, 0], ["Al", "4e", 0, 0.25, 0.619], ["Se", "8h", 0, 0.0065, 0.7524], ["Se", "8i", 0.2408, 0.25, 0.9963]], "relaxed_in": "r²SCAN+rVV10", "starting_structure": "a calculated one from the Alexandria database"}, "values": {"host_band_gap_eV": 1.4, "stable_charges": [1, 0], "transition_levels": [{"charges": "+1/0", "above_valence_band_eV": 1.37, "below_conduction_band_eV": 0.02, "kind": "shallow donor"}], "formation_energy_with_fermi_level_at_valence_band_top_eV": {"+1": -1.62, "0": -0.25}, "formation_energy_with_fermi_level_in_mid_gap_eV": -0.93, "growth_for_these_energies": {"favours_the_defect": "most", "chemical_potentials_from_elements_at_0_K_eV": {"Y": -2.92, "Mg": -1.24}, "in_equilibrium_with": ["the phases into which the crystal would decompose, in its place", "elemental Al", "solid MgSe from the Materials Project", "solid Y₂Se₃ from the Materials Project", "solid MgAl₂Se₄ (structure by analogy)"]}, "opposite_growth": {"chemical_potentials_from_elements_at_0_K_eV": {"Y": -5.13, "Mg": -2.71}, "in_equilibrium_with": ["the phases into which the crystal would decompose, in its place", "solid MgSe from the Materials Project", "solid Y₂Se₃ from the Materials Project", "solid Y₈Se₁₅ (structure by analogy)"], "adds_to_formation_energy_eV": 0.74}}, "ground_state": {"method": "r²SCAN+rVV10", "program": "our DFT code", "energy_above_hull_meV_per_atom": 58, "magnetic_order": "none"}, "notes_on_the_results": {"notes": ["Its formation energy is below zero at every Fermi level, so either the crystal takes up this defect in bulk, or a competing phase that would limit it isn't listed.", "Aligned by the mean electrostatic potential, HSE06's valence-band top lies 0.32 eV below r²SCAN+rVV10's, and its conduction-band bottom 0.05 eV above r²SCAN+rVV10's, whose gap is 1.03 eV with the supercell's settings. Unless it is said below, a deep level stays put while those edges move, so its depth changes by that edge's shift.", "The level (+1/0) is shallow: no deeper state of its electron was found by a search that began in PBEsol, and a hydrogen-like model with a calculated band mass of 0.26 free-electron masses binds it by roughly 0.023 eV.", "At a charge of +1, it has 6 Se at 2.82 Å, where Mg had 6 Se at 2.74 Å.", "These energies put the crystal 58 meV per atom above its competing phases of other formulas, so it is taken as level with them, which narrows the chemical potentials' range or fixes them.", "At a charge of −1 the extra electrons spread widely from each of the search's usual starting structures that settled in PBEsol, whose conduction band lies too low. So four distorted starting structures were relaxed again at a k-point where that band lies 0.71 eV higher. None gave a settled structure with those electrons localised in the gap. A DX centre isn't ruled out.", "With the Fermi level at the valence-band top, the formation energy is 2.04 eV at a charge of −1. By these runs that charge is never stable, and in a larger cell the defect may not keep it.", "No growth is in equilibrium with so unstable a crystal. Its own atoms' chemical potentials are on average 0.06 eV higher than those that are used, and one element's may be many times that, which would shift the formation energies, but not the levels.", "The remaining notes are on the crystal's structure and ground state.", "At its size, the gap in r²SCAN+rVV10 is typically 20 to 40% too narrow, by our tests, and can be under half the real one."], "on_the_method": {"known_error": "This sort of defect wasn't checked systematically, but donors' levels deeper than 0.1 eV were 0.4 eV from measured ones on average, and anion vacancies' 0.6 eV; formation energies were 0.5 eV off for Schottky and Frenkel pairs, nearly all in halides, and a like calculation of neutral oxygen vacancies was 0.8 eV off."}}, "run_times": {"this_property": ["Our DFT code, r²SCAN single point, 2 runs (14 atoms): 8 s (3×3×3 k-mesh) and 18 s (5×5×5 k-mesh) on 4 vCPUs (AMD EPYC).", "Our DFT code, r²SCAN single point with band energies (14 atoms, 3×3×3 k-mesh, bands at 47 k-points): 10 s on 16 vCPUs (AMD EPYC).", "Our DFT code, r²SCAN single point with band energies, 2 runs (14 atoms): 11 s (3×3×3 k-mesh, bands at 5 k-points) and 13 s (4×4×4 k-mesh, bands at 4 k-points) on 4 vCPUs.", "Our DFT code, HSE06 single point (14 atoms, 48 k-points): 2.2 min on 16 vCPUs (Intel Xeon).", "Our DFT code, r²SCAN DFPT Γ-point phonons, permittivity and Born charges with their ground state (14 atoms, 72 k-points, further k-points of its own for the field's response): 60 s on 16 vCPUs (AMD EPYC).", "pydefect, finite-size charge corrections, 10 runs: 2 s each on 4 vCPUs (Intel Xeon), summing to 20 s.", "Its runs, timed or not, include those on the perfect crystal, and any on an element, but not those behind its hull of competing phases."]}}